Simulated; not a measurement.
{"formula": "SrLa3In4", "space_group": "P4/mmm", "property": "Bader charges", "method": {"name": "r²SCAN, with Bader's analysis of the density", "program": "our DFT code", "known_error": "In our tests on over 100 crystals, our DFT code's and VASP's mean charges of an element differed by 0.01 e in the median, and by about 0.3 e at most, in perchlorates, where our DFT code's match a calculation with all the electrons."}, "notes": ["A Bader charge is not an oxidation state: in a salt it's usually smaller, and in an alloy it also counts how the atoms share the space.", "Our own script averages the atoms' charges, and gives any maximum of the density on a bond between two like atoms of a non-metal or metalloid to those atoms.", "Electrons between the atoms, as in an electride, count as an atom's unless the density has a maximum there."], "values": {"mean_charges_e": {"Sr": 1.26, "La": 1.21, "In": -1.22}, "mean_basin_volumes_Å3": {"Sr": 20.7, "La": 26.9, "In": 37.6}}, "structure": {"cell": {"a": 5.61, "c": 8.005}, "sites": [["Sr", "1a", 0, 0, 0], ["La", "1b", 0, 0, 0.5], ["La", "1c", 0.5, 0.5, 0], ["La", "1d", 0.5, 0.5, 0.5], ["In", "4i", 0, 0.5, 0.2516]], "relaxed_in": "r²SCAN", "starting_structure": "a calculated one from the Alexandria database"}, "ground_state": {"method": "r²SCAN", "program": "our DFT code", "energy_above_hull_meV_per_atom": 31, "magnetic_order": "none"}, "run_times": {"this_property": ["Our DFT code, r²SCAN single point with Bader charges (8 atoms, 384 k-points): 21 s on 4 vCPUs (AMD EPYC)."]}}